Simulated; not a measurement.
{"formula": "Na3ScPu2S6", "space_group": "C2/m", "property": "electric field gradients and quadrupole couplings", "method": {"name": "r²SCAN", "program": "dft", "known_error": "In our tests on 74 crystals, none a known magnet or with a U, 83 quadrupole couplings lay typically 10% from the measured ones, but small ones can be far off, and in four salts with nearly degenerate d orbitals Fe's Mössbauer splittings were mostly 1.6 to 3 times too large."}, "notes": ["The gradients are for atoms at rest. Vzz is the tensor's principal value of largest size. A coupling is the size of eQVzz/h, for the isotope's tabulated quadrupole moment Q (Stone, IAEA, INDC(NDS)-0833, 2021). A site's number counts its element's sites in the structure's order.", "Spin–orbit coupling is left out, which can move the gradients at and beside Pu. In our tests it moved some heavy elements' by next to nothing, and Bi's in Bi₂Se₃ by over half.", "The remaining notes are on the crystal's structure and ground state.", "A partly filled 5f shell has several states in r²SCAN, and a calculation can end in one that is up to 0.1 eV per atom above the lowest, with another gap and another ranking of the magnetic orders.", "r²SCAN puts the filled 5f levels of plutonium too high and the empty ones too low, so the real gap may be much wider than r²SCAN's.", "With spin–orbit coupling a gap in r²SCAN is usually too narrow, so it needn't be nearer the real one than the gap without.", "r²SCAN can choose the wrong magnetic order, or give one to a crystal that really has none."], "caution": "The crystal's structure or ground state is in some doubt; see the notes after the results.", "structure": {"cell": {"a": 6.904, "b": 11.96, "c": 6.972, "beta": 109.33}, "sites": [["Na", "2a", 0, 0, 0], ["Na", "4g", 0, 0.3335, 0], ["Sc", "2d", 0, 0.5, 0.5], ["Pu", "4h", 0, 0.1667, 0.5], ["S", "4i", 0.2594, 0, 0.7241], ["S", "8j", 0.2339, 0.342, 0.7266]], "relaxed_in": "r²SCAN", "starting_structure": "a calculated one from the Alexandria database"}, "values": {"sites": {"Na1": {"Vzz_1e21_V_per_m2": 0.56, "asymmetry": 0.6, "Vzz_axis": "towards a neighbouring S", "isotope": "23Na", "quadrupole_coupling_size_MHz": 1.4, "highest_NQR_line_MHz": 0.741}, "Na2": {"Vzz_1e21_V_per_m2": -0.3, "asymmetry": 0.08, "Vzz_axis": "at 19° to its shortest bond (to S)", "isotope": "23Na", "quadrupole_coupling_size_MHz": 0.753, "highest_NQR_line_MHz": 0.377}, "Sc": {"Vzz_1e21_V_per_m2": -0.29, "asymmetry": 0.46, "isotope": "45Sc", "quadrupole_coupling_size_MHz": 1.52, "highest_NQR_line_MHz": 0.319}, "Pu": {"Vzz_1e21_V_per_m2": null}, "S1": {"Vzz_1e21_V_per_m2": 1.74, "asymmetry": 0.24, "isotope": "33S", "quadrupole_coupling_size_MHz": 2.92, "highest_NQR_line_MHz": 1.47}, "S2": {"Vzz_1e21_V_per_m2": 1.91, "asymmetry": 0.64, "isotope": "33S", "quadrupole_coupling_size_MHz": 3.21, "highest_NQR_line_MHz": 1.71}}}, "ground_state": {"method": "r²SCAN", "program": "dft", "energy_above_hull_meV_per_atom": 12, "magnetic_order": "antiferromagnetic"}, "notes_on_the_results": {"notes": ["In 10²¹ V/m², Vzz comes out as +15.3 (asymmetry 0.35) at Pu. That isn't given as a value, since the f shell may be partly filled, and this calculation can't be relied on for which of its orbitals are filled.", "The gradients are those of the magnetic state, whose order, uneven filling of the orbitals or slight distortion can give a site a gradient or an asymmetry that the structure's symmetry forbids. Where it makes a site's atoms differ, the largest is given. Vzz runs from +0.47 to +0.56 at Na1, from +1.65 to +1.74 at S1 and from +1.44 to +1.91 at S2. An NQR line leaves out the hyperfine field of that order, which would split it.", "The remaining notes are on the crystal's structure and ground state.", "The ground state's moments on plutonium are the spins alone, without the orbital moments that spin–orbit coupling brings. The real moments on plutonium, and their order, may be quite different, or they may vanish.", "In its magnetic order, a distortion shifts atoms by up to 0.01 Å, which is averaged out in the structure that is given.", "The ground state's band edges weren't searched for again with spin–orbit coupling, so its gap with that may be too wide."]}, "run_times": {"this_property": ["r²SCAN single point with electric field gradients (48 atoms, 48 k-points, spin-polarised): 18 min on 16 vCPUs (Intel Xeon)."]}}